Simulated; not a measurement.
{"formula": "La3Y2Ga3O12", "space_group": "Ia-3d", "property": "band gap under pressure", "method": {"name": "r²SCAN, from cells of slightly less and more volume with the shape and atoms relaxed, at 0 K", "program": "dft", "known_error": "In our tests of r²SCAN on nine mostly stiff crystals without moments, the gap's dE/d ln V was on average 1.0 eV from the measured one and its dE/dP 7 meV per GPa, though a soft crystal's error per GPa can be many times that."}, "notes": ["The remaining notes are on the crystal's structure and ground state.", "The gap in r²SCAN is typically 20 to 30% too narrow, by our tests."], "structure": {"cell": {"a": 13.125}, "sites": [["La", "24c", 0.125, 0, 0.25], ["Y", "16a", 0, 0, 0], ["Ga", "24d", 0.375, 0, 0.25], ["O", "96h", 0.0322, 0.057, 0.6583]], "relaxed_in": "r²SCAN", "starting_structure": "a guess, made by putting other elements into another crystal's structure, and relaxing or resizing it with learned potentials"}, "values": {"gap_slope_with_pressure_meV_per_GPa": 23.8, "gap_slope_with_log_volume_eV": -3.35, "least_direct_gap_slope_with_log_volume_eV": -3.35, "hydrostatic_bulk_modulus_GPa": 141}, "ground_state": {"method": "r²SCAN", "program": "dft", "energy_above_hull_meV_per_atom": 0, "band_gap_eV": 3.74, "magnetic_order": "none"}, "notes_on_the_results": {"notes": ["With 2% less and more volume (steps of 0.02 in ln V), and the shape and atoms relaxed, the pressure changes by +2.95 and −2.69 GPa, which is a bulk modulus of 141 GPa.", "The r²SCAN gap changes by +66 meV when squeezed and by −68 meV when stretched, so dE/d ln V is −3.35 eV and dE/dP is 23.8 meV per GPa.", "The gap stays direct, so the least direct gap has nearly the same slope."]}, "run_times": {"this_property": ["r²SCAN relaxation in a fixed cell, 3 runs (80 atoms, 32 k-points): from 38 s (1 step) to 82 s (4 steps) on 16 vCPUs (Intel Xeon), summing to 3.3 min.", "r²SCAN single point with band energies, 3 runs (80 atoms, 2×2×2 k-mesh, bands at 16 k-points): 31 s to 1.7 min each on 16 vCPUs (Intel Xeon), summing to 3.1 min.", "Together these used 1.7 vCPU-hours."]}}